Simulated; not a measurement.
{"formula": "CaAu4As2", "space_group": "R-3m", "property": "relaxed structure and formation energy", "method": {"name": "r²SCAN", "program": "dft", "known_error": "On compounds other than oxides and halides in our tests, it missed measured formation enthalpies by 0.06 eV per atom and volumes by 1.6% on average. Its competing phases and elements may have used any of our builds. Put on one zero, their energies agreed within 0.13 meV per atom in nine of ten, but about one magnetic run in fifty ended in another state."}, "notes": ["A learned potential took the relaxation's first steps, and DFT finished it. No distortion of lower symmetry was looked for, except any that an order of spins or orbitals brings, so the crystal may be unstable against one.", "The values with spin–orbit coupling rest on a further run, with no atom moved. All the others leave it out.", "The hull is built from a list of measured and predicted phases of these elements, in the same method. Most of those were relaxed by a learned potential and then loosely by DFT, which in a few left the potential's cell as it was.", "In our tests the cohesive energies of 22 transition metals missed by 0.4 eV per atom on average, and a compound carries its elements' errors in proportion.", "The states at the Fermi level are averaged over about 0.1 eV.", "A label such as Au1 counts that element's sites, in the structure's order.", "The formation energy is relative to fcc Ca, fcc Au and black As (not its usual form).", "Our list of phases has no other structure of this formula, so none was compared."], "structure": {"cell": {"a": 4.524, "c": 23.719}, "sites": [["Ca", "3a", 0, 0, 0], ["Au", "6c", 0, 0, 0.1493], ["Au", "6c", 0, 0, 0.417], ["As", "6c", 0, 0, 0.26]], "relaxed_in": "r²SCAN", "before_relaxation": {"source": "a guess, made by putting other elements into another crystal's structure, and relaxing or resizing it with learned potentials", "space_group": "R-3m", "cell": {"a": 4.527, "c": 23.758}, "sites": [["Ca", "3a", 0, 0, 0], ["Au", "6c", 0, 0, 0.1459], ["Au", "6c", 0, 0, 0.4184], ["As", "6c", 0, 0, 0.2584]]}}, "values": {"formation_energy_eV_per_atom": -0.308, "energy_above_hull_meV_per_atom": 128, "cohesive_energy_eV_per_atom": 3.38, "band_gap_eV": 0.0, "states_at_fermi_level_per_eV_per_atom": 0.12, "unenhanced_sommerfeld_coefficient_mJ_per_K2_per_mol_of_atoms": 0.29, "density_g_per_cm3": 11.58, "volume_Å3_per_atom": 20.02, "magnetic_order": "none", "formation_energy_with_spin_orbit_eV_per_atom": -0.302, "band_gap_with_spin_orbit_eV": 0.0, "states_at_fermi_level_with_spin_orbit_per_eV_per_atom": 0.14, "dimensions_of_bonding": 3, "is_polar": false, "nearest_neighbours_Å": {"Au–As": 2.62, "Ca–As": 3.14}, "neighbours": {"Ca": "6 As at 3.14 Å and 6 Au at 3.28 Å [CaAs₆ octahedron]", "Au1": "4 As (1 at 2.63 and 3 at 3.17 Å) and 6 Au (3 at 2.74 and 3 at 3.04 Å)", "Au2": "3 As at 2.62 Å, 3 Au at 3.04 Å and 3 Ca at 3.28 Å [AuAs₃ trigonal plane]", "As": "7 Au (3 at 2.62, 1 at 2.63 and 3 at 3.17 Å) and 3 Ca at 3.14 Å"}, "lowest_mixture_of_other_formulas": [{"formula": "CaAuAs", "space_group": "P6_3/mmc", "share_of_atoms": 0.429, "formation_energy_eV_per_atom": -0.992, "structure_is_from": "the Materials Project"}, {"formula": "Au", "share_of_atoms": 0.333}, {"formula": "Au2As3", "space_group": "C2/m", "share_of_atoms": 0.238, "formation_energy_eV_per_atom": -0.048, "structure_is_by_analogy": true}], "energy_above_that_mixture_meV_per_atom": 128}, "notes_on_the_results": {"notes": ["Through its 6 As, Ca shares faces with 2 Au, edges with 6 Ca and 6 Au, and corners with 24 Au. Through its 4 As, Au1 shares a face with 1 Ca, edges with 6 Au, and corners with 9 Ca and 12 Au (Au–As–Au 85 to 140°). Through its 3 As, Au2 shares edges with 3 Ca and 3 Au, and corners with 3 Ca and 12 Au (Au–As–Au 85 to 140°).", "The relaxed crystal is itself among the listed phases, one built by analogy with a form of CaCu₄As₂.", "No lower state came from starting with parallel spins.", "Its electrons could fill whole bands, but these overlap the next by at least 1.06 eV."]}, "run_times": {"relaxation_and_ground_state": ["The learned potential PET-MAD, first guess at the structure, which DFT may not use (7 atoms): 8 s on 4 vCPUs (AMD EPYC).", "r²SCAN single point, 5 runs (7 atoms): from 9 s (64 k-points, spin-polarised) to 20 s (784 k-points) on 4 vCPUs (Intel Xeon), summing to 66 s.", "r²SCAN relaxation (7 atoms, 256 k-points, 6 steps): 20 s on 4 vCPUs (Intel Xeon).", "r²SCAN single point with band energies (7 atoms, 392 k-points, bands at 180 k-points): 33 s on 4 vCPUs (Intel Xeon).", "r²SCAN single point with density of states (7 atoms, 196 k-points, 1,568-point k-mesh for the density of states): 16 s on 4 vCPUs (Intel Xeon).", "r²SCAN+SOC single point with density of states (7 atoms, 196 k-points, 1,568-point k-mesh for the density of states): 26 s on 16 vCPUs (Intel Xeon).", "Together these used 16 vCPU-minutes."]}}